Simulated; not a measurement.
{"material": "amorphous SiO₂/largely crystalline HfO₂ with an oxide layer of 50% Mg and 50% Po, at 10.9×10¹⁴ cations/cm²", "family": "thinner and thicker dipole layers between amorphous silica and largely crystalline hafnia", "design": {"dopant": "Mg", "codopant": "Po", "share": 50, "cations": 12}, "added_cations_1e14_per_cm2": {"Mg": 5.44, "Po": 5.44}, "method": "Learned potentials made this structure. NEP89 quenched the two films, and PET-MAD relaxed them, and then, with every mass set to 25 u, melted the middle of the stack at 5000 K, held it at 3200 K for 4.5 ps, cooled it to 1400 K in 9 ps and then to 100 K, and relaxed it. r²SCAN at 500 eV (PAW, Γ point, dipole correction) then relaxed it for up to 12 steps, towards 0.12 eV/Å. Atoms tagged 0 stayed where the potentials put them, and those tagged 2 moved as one body. The undoped stacks' and crystalline oxides' values were calculated beforehand in the DFT code, with the same PAW files. A threshold shift is the vacuum step of a blank, which is the same stack with a layer of HfO₂, less this stack's. The blank's layer has as many cations as this one. What HSE06 adds to the blank is taken from a blank with eight. No cell was tested for whether bonds still join the silica to the hafnia.", "check_against_measurements": "At this dose the method failed its check. With La, Al and Y, mean shifts from the blank were 0.37 V off, where predicting no shift gives 0.29, though the three came out in the measured order. From the stack with no layer, which wasn't the check's zero, they were 0.20 V off. The measured values were interpolated or scaled from other doses, and the other elements and quantities are unchecked at this one. Measured with Mg alone, in other stacks: −0.2 V (Ritzenthaler et al., ICICDT 2015) and −0.5 V (Sato et al., VLSI Symposium 2008), both at unknown doses. No measured shift was compared for Po.", "limits": "There is no silicon channel, gate metal or fixed charge, and the layer was put at the interface by hand. The potentials have no explicit long-range electrostatics. PET-MAD's energies favour large dipoles more than r²SCAN's do, so it probably exaggerates differences between layers. The slab's free faces can set its gap. The melt's height is fixed by an assumed volume for each oxide, which the added thickness mostly repeats.", "note": "This is one small glass. Its step scatters from glass to glass by 0.6 to 1.2 V, depending on the layer, so only the mean of many is a prediction. A state's shares are as the DFT code divides it among the atoms, and another division would give other shares.", "zero_of_the_shifts": "The blank only adds HfO₂ to HfO₂, which should shift nothing, yet its vacuum step lies 0.41 ± 0.05 V from that of the stack with no layer, for an unknown cause. So the zero of these shifts is unsure by about that much, and those from the blank were mostly more negative than the measured ones.", "threshold_shift_of_all_cells_V": {"mean": -0.661, "standard_error": 0.072, "cells": 127, "mean_from_the_stack_with_no_layer": -0.252}, "r2SCAN": {"vacuum_step_hafnia_less_silica_eV": -1.283, "slab_gap_eV": 3.879, "highest_filled_state_shares": {"O": 0.95, "Si": 0.0, "Hf": 0.01, "Mg": 0.02, "Po": 0.03}, "lowest_empty_state_shares": {"O": 0.46, "Si": 0.01, "Hf": 0.07, "Mg": 0.0, "Po": 0.45}, "threshold_shift_V": -0.466, "largest_force_left_eV_per_angstrom": 0.064, "dopants": {"Mg": {"effective_coordination_number": 4.22, "oxygen_bond_angstrom": 2.025, "share_of_its_oxygens_on_Si": 0.55, "share_of_its_oxygens_on_Hf": 0.36}, "Po": {"effective_coordination_number": 3.48, "oxygen_bond_angstrom": 2.071, "share_of_its_oxygens_on_Si": 0.4, "share_of_its_oxygens_on_Hf": 0.35}}, "Si_O_Si_bridges": 39, "oxygens_on_one_Si": 18, "O_O_bonds": 0}, "structure_from_the_learned_potentials": {"cell_angstrom": [10.5, 10.5, 30.0], "elements": "O Si O O O Si Si Si Si O O Si O O O O Si O O O O O O Si O Si O O O O O Si O O O O Si O O Si O O Si O Si Si O O O Si Si Si Si O Si Si O Si O O O Si Si O O O O O O O O O O Hf O O O Hf Hf Hf O O O Hf O O O O Hf Hf Hf Hf O Hf Hf O O O O O Hf Hf O O O Hf Hf Hf O O O O O O O Hf O O O O O O O Hf O O Hf Hf Hf O O Hf O O O O Hf O O O O O O Hf O Mg O O O Po O Po Po Po Po O O O O Mg Mg O O O O Mg O O O O Mg O Po Mg", "tags": "100111011111110000011000110101110111101010111000010100011101000001110001222211122121211111112122112221212221222211121112211212122111221122112212111111111111111111111111111111", "positions_angstrom": [[3.089, 7.827, 10.893], [4.524, 10.298, 5.885], [1.972, 4.996, 6.431], [3.334, 10.293, 10.045], [2.151, 3.458, 10.69], [5.274, 1.855, 16.105], [3.104, 3.962, 7.002], [10.364, 7.401, 15.004], [6.404, 7.829, 10.088], [1.089, 9.001, 9.808], [7.993, 1.388, 17.716], [9.502, 7.528, 12.149], [6.439, 8.141, 14.626], [7.274, 4.648, 10.909], [4.598, 0.019, 7.523], [3.506, 0.895, 5.222], [0.924, 6.164, 6.897], [7.426, 4.479, 6.278], [9.435, 8.549, 8.595], [0.564, 2.447, 12.475], [7.531, 8.725, 10.799], [1.912, 10.171, 6.827], [0.801, 6.593, 8.466], [9.848, 1.529, 6.23], [0.043, 7.18, 13.369], [7.458, 5.116, 12.483], [3.828, 8.836, 5.661], [6.214, 5.16, 13.442], [4.62, 3.964, 6.334], [8.017, 8.349, 17.031], [3.769, 5.37, 11.079], [0.141, 7.777, 9.365], [3.237, 8.404, 8.18], [4.064, 2.519, 15.304], [8.256, 6.557, 12.46], [3.928, 7.145, 13.285], [2.299, 9.235, 10.873], [7.57, 10.186, 7.479], [1.044, 6.612, 15.777], [2.565, 8.672, 6.706], [2.246, 9.675, 16.809], [9.697, 3.078, 6.636], [8.109, 2.382, 16.398], [5.606, 7.127, 11.276], [4.077, 6.842, 11.688], [2.15, 1.126, 6.105], [9.974, 0.565, 7.543], [9.91, 5.659, 6.513], [6.497, 2.114, 6.866], [3.523, 4.12, 10.058], [7.138, 0.727, 6.295], [8.317, 10.056, 11.269], [8.919, 4.444, 6.984], [8.658, 4.427, 8.603], [4.135, 9.626, 8.808], [7.273, 4.996, 9.331], [5.503, 8.913, 9.305], [2.179, 2.742, 12.153], [6.092, 4.233, 8.481], [1.828, 9.692, 12.288], [2.488, 2.455, 7.001], [8.942, 10.105, 8.361], [6.124, 3.7, 6.937], [1.508, 7.546, 6.223], [8.492, 1.073, 5.45], [7.057, 6.627, 9.187], [8.836, 0.212, 9.868], [10.106, 7.059, 10.728], [3.309, 4.565, 8.467], [6.03, 0.002, 5.349], [0.724, 1.404, 5.373], [4.651, 2.984, 10.283], [3.508, 2.673, 22.96], [5.258, 3.79, 23.241], [0.011, 5.2, 22.759], [5.251, 5.161, 24.71], [10.368, 9.019, 15.096], [7.016, 10.472, 20.728], [6.986, 5.364, 20.584], [7.011, 1.207, 24.351], [7.008, 10.45, 22.769], [9.991, 6.549, 18.419], [1.757, 10.411, 24.723], [5.11, 2.818, 19.497], [7.005, 7.924, 22.952], [3.601, 4.089, 19.167], [4.539, 5.381, 15.914], [6.936, 3.726, 19.225], [10.38, 5.194, 16.958], [3.601, 10.476, 20.668], [0.022, 5.509, 20.59], [1.799, 3.073, 18.94], [3.496, 5.201, 22.759], [8.875, 2.811, 19.26], [8.761, 3.789, 23.244], [8.754, 5.164, 24.711], [5.441, 1.231, 20.659], [5.252, 4.036, 21.165], [8.763, 10.411, 24.721], [5.258, 10.412, 24.724], [5.255, 9.042, 23.251], [3.38, 5.511, 20.643], [3.505, 10.449, 22.767], [10.079, 9.428, 18.895], [0.01, 2.674, 22.962], [3.501, 6.452, 24.345], [1.758, 3.791, 23.248], [10.381, 10.492, 20.515], [0.01, 10.452, 22.763], [0.004, 7.926, 22.955], [5.262, 2.354, 24.77], [1.75, 7.604, 24.774], [8.802, 4.004, 21.016], [1.733, 9.747, 21.036], [8.731, 1.647, 15.133], [3.509, 1.204, 24.351], [8.506, 1.258, 20.508], [6.938, 6.666, 18.916], [6.588, 2.839, 15.908], [1.761, 2.354, 24.778], [5.256, 7.602, 24.773], [9.169, 6.405, 15.55], [0.256, 1.717, 19.515], [7.003, 6.454, 24.34], [10.486, 4.161, 18.966], [7.001, 5.2, 22.755], [5.264, 7.947, 19.29], [8.756, 9.042, 23.247], [0.01, 1.203, 24.351], [8.75, 6.565, 20.714], [1.155, 0.899, 14.787], [8.7, 7.947, 19.086], [7.012, 2.675, 22.957], [8.751, 7.604, 24.772], [5.269, 9.185, 21.153], [1.668, 6.559, 20.713], [1.754, 9.042, 23.248], [3.504, 7.925, 22.961], [4.018, 9.57, 18.969], [1.723, 3.998, 21.009], [1.755, 5.162, 24.721], [8.759, 2.354, 24.778], [8.728, 9.225, 21.097], [0.004, 6.456, 24.344], [1.872, 4.81, 17.407], [2.094, 2.618, 15.289], [3.212, 1.53, 12.3], [1.852, 1.919, 17.225], [5.238, 6.531, 20.819], [5.141, 1.379, 11.595], [6.914, 9.37, 19.067], [6.822, 6.876, 16.211], [4.566, 8.944, 14.293], [0.15, 4.345, 13.308], [0.54, 0.128, 16.549], [5.63, 0.278, 15.846], [7.686, 0.7, 12.153], [8.892, 3.648, 17.116], [3.091, 1.602, 19.645], [7.018, 10.095, 17.163], [4.798, 4.082, 14.222], [8.531, 3.942, 13.096], [5.088, 9.876, 12.663], [9.441, 9.21, 12.22], [5.248, 7.898, 17.123], [0.444, 10.151, 13.449], [4.913, 1.822, 17.707], [3.685, 6.667, 18.879], [2.465, 3.776, 13.418], [5.792, 2.499, 13.092], [3.373, 0.484, 17.745], [0.369, 3.866, 15.228], [3.155, 6.472, 16.855], [7.718, 2.097, 13.514]]}, "structure_after_r2SCAN": {"cell_angstrom": [10.5, 10.5, 30.0], "elements": "O Si O O O Si Si Si Si O O Si O O O O Si O O O O O O Si O Si O O O O O Si O O O O Si O O Si O O Si O Si Si O O O Si Si Si Si O Si Si O Si O O O Si Si O O O O O O O O O O Hf O O O Hf Hf Hf O O O Hf O O O O Hf Hf Hf Hf O Hf Hf O O O O O Hf Hf O O O Hf Hf Hf O O O O O O O Hf O O O O O O O Hf O O Hf Hf Hf O O Hf O O O O Hf O O O O O O Hf O Mg O O O Po O Po Po Po Po O O O O Mg Mg O O O O Mg O O O O Mg O Po Mg", "tags": "100111011111110000011000110101110111101010111000010100011101000001110001222211122121211111112122112221212221222211121112211212122111221122112212111111111111111111111111111111", "positions_angstrom": [[3.078, 7.688, 10.792], [4.524, 10.298, 5.885], [1.972, 4.996, 6.431], [3.304, 10.223, 10.06], [2.085, 3.445, 10.603], [5.071, 1.651, 15.92], [3.104, 3.962, 7.002], [10.158, 7.268, 14.901], [6.372, 7.795, 10.064], [1.05, 8.95, 9.88], [7.773, 1.203, 17.522], [9.385, 7.471, 12.07], [6.259, 8.048, 14.47], [7.191, 4.621, 10.882], [4.598, 0.019, 7.523], [3.506, 0.895, 5.222], [0.924, 6.164, 6.897], [7.426, 4.479, 6.278], [9.435, 8.549, 8.595], [0.424, 2.432, 12.316], [7.534, 8.653, 10.763], [1.912, 10.171, 6.827], [0.801, 6.593, 8.466], [9.848, 1.529, 6.23], [-0.065, 7.086, 13.27], [7.35, 5.079, 12.456], [3.828, 8.836, 5.661], [6.12, 5.103, 13.442], [4.62, 3.964, 6.334], [7.79, 8.136, 16.847], [3.82, 5.238, 11.084], [0.111, 7.749, 9.365], [3.237, 8.404, 8.18], [3.861, 2.295, 15.113], [8.133, 6.528, 12.421], [3.826, 7.04, 13.225], [2.319, 9.11, 10.882], [7.57, 10.186, 7.479], [0.832, 6.471, 15.666], [2.565, 8.672, 6.706], [1.986, 9.542, 16.598], [9.697, 3.078, 6.636], [7.883, 2.229, 16.233], [5.574, 7.087, 11.25], [4.052, 6.735, 11.646], [2.15, 1.126, 6.105], [9.974, 0.565, 7.543], [9.91, 5.659, 6.513], [6.497, 2.114, 6.866], [3.499, 4.047, 10.017], [7.138, 0.727, 6.295], [8.265, 10.015, 11.23], [8.919, 4.444, 6.984], [8.658, 4.427, 8.603], [4.135, 9.626, 8.808], [7.265, 4.991, 9.314], [5.501, 8.921, 9.311], [2.052, 2.702, 12.05], [6.092, 4.233, 8.481], [1.929, 9.479, 12.356], [2.488, 2.455, 7.001], [8.942, 10.105, 8.361], [6.124, 3.7, 6.937], [1.508, 7.546, 6.223], [8.492, 1.073, 5.45], [7.04, 6.615, 9.155], [8.815, 0.202, 9.864], [10.005, 6.979, 10.668], [3.309, 4.565, 8.467], [6.03, 0.002, 5.349], [0.724, 1.404, 5.373], [4.572, 2.857, 10.16], [3.223, 2.434, 22.748], [4.974, 3.551, 23.029], [-0.273, 4.961, 22.547], [4.967, 4.922, 24.498], [10.13, 8.879, 15.002], [6.738, 10.256, 20.526], [6.717, 5.156, 20.38], [6.726, 0.968, 24.138], [6.724, 10.211, 22.556], [9.754, 6.368, 18.249], [1.472, 10.172, 24.51], [4.854, 2.598, 19.298], [6.721, 7.685, 22.739], [3.354, 3.87, 18.954], [4.32, 5.138, 15.79], [6.668, 3.513, 19.028], [10.143, 5.021, 16.802], [3.324, 10.249, 20.46], [-0.248, 5.297, 20.412], [1.535, 2.887, 18.781], [3.212, 4.962, 22.547], [8.619, 2.605, 19.084], [8.477, 3.55, 23.032], [8.47, 4.924, 24.499], [5.164, 1.007, 20.446], [4.965, 3.815, 20.952], [8.479, 10.172, 24.508], [4.974, 10.173, 24.512], [4.971, 8.803, 23.039], [3.14, 5.288, 20.44], [3.22, 10.21, 22.555], [9.798, 9.244, 18.678], [-0.274, 2.435, 22.749], [3.217, 6.213, 24.132], [1.474, 3.552, 23.035], [10.097, 10.281, 20.307], [-0.275, 10.212, 22.551], [-0.28, 7.686, 22.742], [4.977, 2.115, 24.558], [1.466, 7.365, 24.562], [8.532, 3.781, 20.817], [1.448, 9.538, 20.816], [8.552, 1.534, 14.978], [3.225, 0.965, 24.138], [8.23, 1.038, 20.3], [6.676, 6.46, 18.719], [6.358, 2.675, 15.76], [1.476, 2.114, 24.566], [4.972, 7.362, 24.56], [8.963, 6.231, 15.367], [-0.016, 1.502, 19.303], [6.719, 6.215, 24.128], [10.223, 3.964, 18.783], [6.716, 4.961, 22.543], [4.998, 7.743, 19.077], [8.472, 8.803, 23.035], [-0.274, 0.964, 24.139], [8.479, 6.344, 20.524], [0.93, 0.782, 14.624], [8.439, 7.746, 18.902], [6.728, 2.436, 22.745], [8.467, 7.365, 24.559], [4.995, 8.959, 20.934], [1.416, 6.316, 20.514], [1.47, 8.803, 23.036], [3.219, 7.686, 22.748], [3.723, 9.344, 18.764], [1.458, 3.759, 20.8], [1.47, 4.923, 24.509], [8.475, 2.115, 24.565], [8.446, 8.996, 20.874], [-0.28, 6.217, 24.132], [1.628, 4.618, 17.232], [1.902, 2.478, 15.136], [3.064, 1.472, 12.19], [1.593, 1.761, 17.043], [4.979, 6.318, 20.621], [5.003, 1.295, 11.528], [6.641, 9.173, 18.85], [6.58, 6.72, 15.988], [4.413, 8.874, 14.168], [0.025, 4.269, 13.184], [0.307, 0.035, 16.381], [5.491, 0.1, 15.608], [7.556, 0.626, 12.082], [8.642, 3.499, 16.944], [2.821, 1.376, 19.428], [6.835, 9.903, 16.968], [4.664, 3.94, 14.126], [8.427, 3.901, 13.023], [4.99, 9.804, 12.569], [9.401, 9.159, 12.157], [5.008, 7.718, 16.908], [0.404, 9.916, 13.364], [4.695, 1.565, 17.512], [3.436, 6.449, 18.675], [2.317, 3.723, 13.325], [5.665, 2.466, 12.975], [3.096, 0.308, 17.583], [0.181, 3.726, 15.065], [2.929, 6.243, 16.678], [7.59, 2.052, 13.374]]}, "run_times": ["melt and quench of 2 cells with the learned potential PET-MAD, 64 runs (174 atoms): 2,159 to 5,844 s each on 4 vCPUs (AMD EPYC, Intel Xeon).", "r²SCAN relaxation, 128 runs (174 atoms): 508 to 2,954 s each on 16 vCPUs (AMD EPYC, Intel Xeon).", "HSE06 single point, 4 runs (174 atoms): 959 to 1,443 s each on 16 vCPUs (AMD EPYC)."]}